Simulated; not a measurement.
{"material": "Cu₆Sn₅ with Pb on 2 of 10 Sn sites", "family": "alloyed compounds of solder joints and wire bonds", "design": {"compound": "Cu6Sn5", "pad_additive": "none", "pad_percent": 10, "solder_additive": "Pb", "solder_percent": 20}, "formula": "Cu6Sn4Pb", "started_from": "a measured structure of the plain compound (Larsson et al., Acta Crystallographica B, 1994; Crystallography Open Database 2101211)", "space_group_of_that_start": "C2/c", "method": "r²SCAN, at 0 K, with the cell and atoms relaxed and without spin–orbit coupling", "check_against_measurements": {"summary": "For plain compounds the change of volume passed its check against diffraction, where differences between two missed by 1.6 percentage points (root mean square, 106 crystals), or 2.1 for those of Fe and Co (19). So did an additive's effect on it in alloys without Fe or Co, missing by 0.8 in 10 series. The heat was compared with calorimetry on 52 crystals, and on 11 additions, whose effects it missed by 3.7 kJ for each mole of atoms, against a bar of 2.5, and the energy above rivals is unchecked.", "properties": {"change of volume": {"bar": "missed, with an error in an additive's effect of 1.01 percentage points in alloys with Fe or Co, the only ones that missed, against a bar of 1 and 1.7 for predicting no change", "least_change_taken_as_resolved": "2.2 percentage points"}, "heat of reaction": {"bar": "missed, with an error in a change of 11 kJ for each mole of atoms, against a bar of 8 and 27 for predicting no change", "least_change_taken_as_resolved": "11.1 kJ/mol of atoms"}}}, "warnings": "The compound is in the lowest of the ordered structures that were tried, which isn't always the one that is known, and it may form only when hot or under pressure. Most measured compounds of Cu, Ni, Fe and Co give out more heat than is calculated, so a positive heat needn't mean that one doesn't form. The rivals are the elements and a list of binary compounds, calculated in the same way, with no solid solutions or ternary compounds. Phonons aren't tested.", "volume_change_on_forming_from_the_solid_elements_percent": -5.46, "heat_of_formation_kJ_per_mole_of_atoms": -0.02, "energy_above_its_rivals_kJ_per_mole_of_atoms": 3.62, "rivals_lowest_mixture_by_shares_of_the_atoms": {"Cu": 0.182, "Pb": 0.091, "CuSn": 0.727}, "largest_move_of_an_atom_on_relaxing_angstrom": 0.23, "largest_strain_of_the_cells_shape_percent": 0.7, "passes_the_test_of_stability": true, "test_of_stability": "On relaxing, no atom moves by over 0.6 Å and the cell's shape strains by at most 12%. The crystal also lies at most 5 kJ for each mole of atoms above its rivals, or, if the compound without additives already lies above its own rivals, at most 5 kJ more than that.", "volume_cubic_angstrom_per_atom": 18.053, "density_g_per_cm3": 8.891, "structure_before_relaxing": {"cell_angstrom": [[6.6452, 0.0, 0.0], [2.6092, 6.1115, 0.0], [1.2639, 0.8347, 9.7727]], "symbols": ["Cu", "Cu", "Cu", "Cu", "Cu", "Cu", "Cu", "Cu", "Cu", "Cu", "Cu", "Cu", "Sn", "Sn", "Pb", "Pb", "Sn", "Sn", "Sn", "Sn", "Sn", "Sn"], "fractional_positions": [[0.0, 0.0, 0.0], [0.0, 0.0, 0.5], [0.1667, 0.8333, 0.25], [0.8333, 0.1667, 0.75], [0.3862, 0.4138, 0.2], [0.6138, 0.5862, 0.8], [0.5862, 0.6138, 0.3], [0.4138, 0.3862, 0.7], [0.811, 0.7972, 0.8917], [0.189, 0.2028, 0.1083], [0.2028, 0.189, 0.6083], [0.7972, 0.811, 0.3917], [0.8057, 0.1943, 0.25], [0.1943, 0.8057, 0.75], [0.2389, 0.5445, 0.4666], [0.7611, 0.4555, 0.5334], [0.4555, 0.7611, 0.0334], [0.5445, 0.2389, 0.9666], [0.9551, 0.6217, 0.1442], [0.0449, 0.3783, 0.8558], [0.3783, 0.0449, 0.3558], [0.6217, 0.9551, 0.6442]]}, "structure_after_relaxing": {"cell_angstrom": [[6.641, -0.0298, -0.0016], [2.5805, 6.0944, -0.0317], [1.2565, 0.7779, 9.7903]], "symbols": ["Cu", "Cu", "Cu", "Cu", "Cu", "Cu", "Cu", "Cu", "Cu", "Cu", "Cu", "Cu", "Sn", "Sn", "Pb", "Pb", "Sn", "Sn", "Sn", "Sn", "Sn", "Sn"], "fractional_positions": [[0.0, 0.0, 0.0], [0.0, -0.0, 0.5], [0.15852, 0.84589, 0.24586], [0.84148, 0.15411, 0.75414], [0.37631, 0.42601, 0.19827], [0.62369, 0.57399, 0.80173], [0.57504, 0.64017, 0.28277], [0.42496, 0.35983, 0.71723], [0.81003, 0.79878, 0.89375], [0.18997, 0.20122, 0.10625], [0.20653, 0.16861, 0.61684], [0.79347, 0.83139, 0.38316], [0.8008, 0.20671, 0.24437], [0.1992, 0.79329, 0.75563], [0.23368, 0.5488, 0.47221], [0.76632, 0.4512, 0.52779], [0.4406, 0.7779, 0.0267], [0.5594, 0.2221, 0.9733], [0.94765, 0.63109, 0.14264], [0.05235, 0.36891, 0.85736], [0.36398, 0.05976, 0.35681], [0.63602, 0.94024, 0.64319]]}, "additives_sites": "One ordered arrangement, the lowest that the learned potential PET-MAD found on relaxing candidates. It also gave the starting volume.", "unused_percentage": "Where the design's additive is \"none\", nothing is added, and the percentage beside it has no effect.", "run_times": ["search of arrangements with the learned potential PET-MAD (22 atoms): 34 s on 16 vCPUs (AMD EPYC).", "r²SCAN relaxation of the cell (22 atoms): 485 s on 16 vCPUs (Intel Xeon).", "r²SCAN relaxation of the cell (22 atoms): 261 s on 60 vCPUs (Intel Xeon).", "r²SCAN bands in the DFT code (22 atoms): 169 s on 60 vCPUs (Intel Xeon)."]}